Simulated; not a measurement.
{"formula": "Mg2Cu", "space_group": "Fddd", "property": "relaxed structure and ground state", "method": {"name": "MS2", "program": "VASP 6.6.1", "in_general": "The crystal is relaxed with density functional theory in VASP, a plane-wave PAW code, using MS2, a meta-GGA functional, with spin. DFT starts from a learned potential's guess (PET-MAD or PET-OMat) where that lies near the starting structure, and from the starting structure too where the guess goes far. A few collinear magnetic orders are tried wherever a moment survives, and the relaxation keeps the starting symmetry unless such an order lowers it. All this is at 0 K, for perfectly ordered crystals, without zero-point energy, spin–orbit coupling, a Hubbard U or long-range dispersion forces. VASP gives the energies, forces and stresses, and our own optimiser moves the atoms and the cell, with the stress corrected for the finite cutoff. In our tests, runs on one structure settled in states up to 0.17 eV per atom apart, and volumes were up to 8% too small."}, "values": {"volume_Å3_per_atom": 17.67, "density_g_per_cm3": 3.51, "formation_energy_eV_per_atom": -0.084, "band_gap_eV": 0.0, "magnetic_order": "none"}, "structure": {"origin_choice": 2, "cell": {"a": 5.229, "b": 8.926, "c": 18.175}, "sites": [["Mg", "16f", 0.125, 0.2912, 0.125], ["Mg", "16g", 0.125, 0.125, 0.5412], ["Cu", "16g", 0.125, 0.125, 0.2516]], "relaxed_in": "MS2", "starting_structure": "a measured one from the Crystallography Open Database", "before_relaxation": {"space_group": "Fddd", "origin_choice": 2, "cell": {"a": 5.284, "b": 9.07, "c": 18.25}, "sites": [["Mg", "16f", 0.125, 0.286, 0.125], ["Mg", "16g", 0.125, 0.125, 0.536], ["Cu", "16g", 0.125, 0.125, 0.253]]}}, "measured": ["Measured at an unlisted temperature: a = 5.284 Å, b = 9.070 Å and c = 18.250 Å (Zeitschrift für Metallkunde 42, 321, 1951; COD 1525235). The relaxed volume is 3.0% smaller. In the measured cell, the relaxed fractional coordinates put every atom within 0.10 Å of its measured place."], "notes_on_the_results": {"notes": ["Relaxed Mg₂Cu: space group Fddd, 12 atoms in the primitive cell, 17.67 Å³ per atom, 3.51 g/cm³", "Neighbours: Mg1 has 4 Cu (2 at 2.70 and 2 at 2.74 Å) and 11 Mg at 2.97 to 3.38 Å. Mg2 has 4 Cu (2 at 2.68 and 2 at 2.73 Å) and 11 Mg at 2.99 to 3.38 Å. Cu has 2 Cu at 2.59 Å and 8 Mg at 2.68 to 2.74 Å.", "Formation energy: −0.084 eV per atom, from hcp Mg (space group P6_3/mmc) and fcc Cu (space group Fm-3m).", "Magnetism: no moments. No lower state came from starting with parallel spins.", "Band gap (MS2): none, so it is a metal. Its electrons could fill whole bands, but these overlap the next by at least 1.43 eV. The density of states at the Fermi level, averaged over about 0.1 eV, is 0.29 per eV per atom."]}, "run_times": {"this_calculation": ["VASP, MS2 single point, 2 runs (12 atoms, light settings): 3.6 min (135 k-points) and 3.9 min (20 k-points, spin-polarised) on 4 vCPUs (AMD EPYC).", "VASP, MS2 single point, 2 runs (12 atoms): 3.1 min (135 k-points, spin-polarised, light settings) and 3.4 min (256 k-points) on 16 vCPUs (AMD EPYC).", "The learned potential PET-OMat, finite-difference Hessian to precondition DFT's relaxation, 2 runs (12 atoms): 10 s each on 4 vCPUs (AMD EPYC).", "VASP, MS2 relaxation, 2 runs (12 atoms): 6.7 min (256 k-points, 3 steps) and 8.2 min (96 k-points, 4 steps) on 16 vCPUs.", "VASP, MS2 single point with band energies (12 atoms, 256 k-points, bands at 97 k-points): 5.2 min on 16 vCPUs (AMD EPYC).", "Together these used 7.6 vCPU-hours."]}}